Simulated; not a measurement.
{"formula": "Ni2Pt7", "space_group": "P-31m", "property": "surface energy and work function", "of": {"face": "(1 0 -1 1)", "termination": "NiPt2, with 3 Pt at 1.16 Å beneath it as cut"}, "method": {"name": "r²SCAN on a slab", "program": "dft", "known_error": "In our r²SCAN tests on four faces of Fe and Ni, work functions were 0.25 to 1.0 eV too low, and Fe's mean surface energy matched measurement; other magnets' are untested."}, "notes": ["The slab was started in the crystal's magnetic order, and no other was tried at the face.", "The surface stress is rough: in our test on one face of a metal, it went from 0.8 to 1.9 N/m with the mesh and the thickness.", "The moments are sizes, for each element's outermost atoms, however deep those lie. Each is within a sphere whose radius is about 0.4 of its atom's shortest bond, so a change in that bond at the face changes the value by that alone.", "The cut breaks 34.8 Pt–Pt (2.68 to 2.87 Å), 16.1 Ni–Pt (2.66 to 2.75 Å) and 5.4 Ni–Ni (2.75 Å) bonds per nm², for the two new faces together.", "The slab is bare and stoichiometric. A learned potential (PET-OMat) chose its cut and starting positions, from which r²SCAN relaxed it. A reconstruction may have been missed, and no other thickness was tried.", "The values leave out spin–orbit coupling.", "The remaining notes are on the crystal's structure and ground state.", "r²SCAN can give a metal moments that are too large, or that the real one lacks, and can choose the wrong order."], "structure": {"cell": {"a": 4.765, "c": 6.664}, "sites": [["Ni", "2c", "1/3", "2/3", 0], ["Pt", "1a", 0, 0, 0], ["Pt", "6k", 0.3385, 0, 0.3215]], "relaxed_in": "r²SCAN", "starting_structure": "a calculated one from the Alexandria database", "slab": {"atoms": 54, "thickness_A": 10.5, "surface_cell": {"a": 4.77, "b": 15.68, "gamma": 90.0}}}, "values": {"surface_energy_J_per_m2": 2.07, "work_function_eV": 5.22, "tensile_surface_stress_averaged_over_directions_N_per_m": 2.1, "outer_atoms_move_out_from_slab_middle_A": {"Pt": -0.17, "Ni": -0.22}, "moment_within_spheres_of_topmost_atoms_μB": {"Ni": 1.25}, "their_moment_within_spheres_in_the_crystal_μB": {"Ni": 1.25}}, "ground_state": {"method": "r²SCAN", "program": "dft", "energy_above_hull_meV_per_atom": 0, "magnetic_order": "antiferromagnetic"}, "run_times": {"this_property": ["The learned potential PET-OMat, first guess at the structure, which DFT may not use (18 atoms): 8 s on 4 vCPUs (AMD EPYC).", "The learned potential PET-OMat, screening and relaxations of candidate slabs, 3 runs (at most 96 atoms): from 53 s (1 face) to 2.4 min (8 faces) on 16 vCPUs, summing to 4.3 min.", "r²SCAN relaxation in a fixed cell, 3 runs (spin-polarised, cell with vacuum): from 24 s (18 atoms, 64 k-points, 4 steps) to 3.4 min (54 atoms, 24 k-points, 6 steps) on 16 vCPUs (AMD EPYC), summing to 6.5 min.", "r²SCAN single point, 6 runs (spin-polarised): from 34 s (18 atoms, 720 k-points) to 4.3 min (18 atoms, 912 k-points) on 16 vCPUs, summing to 15 min.", "Together these used 7.0 vCPU-hours.", "These runs were for 3 cuts of its faces together."]}}